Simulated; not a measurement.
{"formula": "CuZn(SeO3)2", "space_group": "P2_1/c", "property": "relaxed structure and formation energy", "method": {"name": "r²SCAN+U (U = 3 eV on Cu)", "program": "dft", "known_error": "On oxides, oxysalts and halides of mono- and divalent Cu in our tests, each left out of the fit of its elements' energies, it missed measured formation enthalpies by 0.02 eV per atom on average. Its competing phases and elements may have used any of our builds. Put on one zero, their energies agreed within 0.13 meV per atom in nine of ten, but about one magnetic run in fifty ended in another state."}, "notes": ["A learned potential took the relaxation's first steps, and DFT finished it. No distortion of lower symmetry was looked for, except any that an order of spins or orbitals brings, so the crystal may be unstable against one.", "The hull is built from a list of measured and predicted phases of these elements, in the same method. Most of those were relaxed by a learned potential and then loosely by DFT, which in a few left the potential's cell as it was.", "The energies of the metals with a U, and of O₂, F₂ and Cl₂, each have a shift that is fitted to measured formation enthalpies.", "A label such as O1 counts that element's sites, in the structure's order.", "Our list of phases has no other structure of this formula, so none was compared.", "The relaxed crystal is itself among the listed phases, one from the Materials Project.", "In our tests on ten oxides and oxychlorides of divalent Cu, the gap in r²SCAN with a U missed measured ones by 0.4 eV on average, and was from 1.0 too narrow to 0.4 too wide.", "r²SCAN+U can choose the wrong magnetic order, or give one to a crystal that really has none."], "caution": "Some of these results are doubtful; see the notes after them.", "structure": {"cell": {"a": 5.221, "b": 5.94, "c": 9.007, "beta": 123.47}, "sites": [["Cu", "2a", 0, 0, 0], ["Zn", "2d", 0.5, 0, 0.5], ["Se", "4e", 0.2586, 0.0378, 0.7544], ["O", "4e", 0.0658, 0.5734, 0.7406], ["O", "4e", 0.1857, 0.1971, 0.5754], ["O", "4e", 0.4664, 0.7019, 0.5748]], "relaxed_in": "r²SCAN+U (U = 3 eV on Cu)", "before_relaxation": {"source": "a calculated one from the Alexandria database", "space_group": "P2_1/c", "cell": {"a": 5.398, "b": 6.05, "c": 9.133, "beta": 123.61}, "sites": [["Cu", "2a", 0, 0, 0], ["Zn", "2d", 0.5, 0, 0.5], ["Se", "4e", 0.2544, 0.043, 0.7567], ["O", "4e", 0.064, 0.5778, 0.7368], ["O", "4e", 0.1782, 0.2008, 0.5763], ["O", "4e", 0.4708, 0.7058, 0.5722]]}}, "values": {"formation_energy_eV_per_atom": -1.044, "energy_above_hull_meV_per_atom": 38, "band_gap_eV": 1.83, "gap_is_direct": false, "least_direct_gap_eV": 1.9, "density_g_per_cm3": 5.46, "volume_Å3_per_atom": 11.65, "magnetic_order": "ferromagnetic", "kind_of_order_is_decided_in_this_method": false, "net_moment_μB_per_formula_unit": 1.0, "dimensions_of_bonding": 3, "is_polar": false, "nearest_neighbours_Å": {"Se–O": 1.71, "Zn–O": 1.94, "Cu–O": 1.98}, "neighbours": {"Cu": "6 O (2 at 1.98, 2 at 2.05 and 2 at 2.45 Å) [CuO₆ octahedron, uneven bonds, angles 83 to 97°]", "Zn": "6 O (2 at 1.94, 2 at 2.22 and 2 at 2.40 Å, the nearest two 180° apart) [ZnO₆ octahedron, uneven bonds, angles 82 to 98°]", "Se": "3 O (1 at 1.71, 1 at 1.72 and 1 at 1.73 Å) [SeO₃ trigonal pyramid]", "O1": "1 Se at 1.73 Å, 1 Cu at 2.05 Å and 1 Zn at 2.22 Å", "O2": "1 Se at 1.72 Å, 1 Cu at 1.98 Å (Se–O–Cu 129°) and 1 Zn at 2.40 Å", "O3": "1 Se at 1.71 Å, 1 Zn at 1.94 Å (Se–O–Zn 130°) and 1 Cu at 2.45 Å"}, "shortest_distances_of_other_pairs_Å": {"Cu–Zn": 3.76}, "lowest_mixture_of_other_formulas": [{"formula": "CuSeO3", "space_group": "Pbca", "share_of_atoms": 0.5, "formation_energy_eV_per_atom": -0.882, "structure_is_from": "the Materials Project"}, {"formula": "ZnSeO3", "space_group": "Pbca", "share_of_atoms": 0.5, "formation_energy_eV_per_atom": -1.282, "structure_is_from": "the Materials Project"}], "energy_above_that_mixture_meV_per_atom": 38}, "notes_on_the_results": {"notes": ["Another state ties with parallel spins, which are shown by convention.", "Through its 6 O, Cu shares corners with 6 Zn and 6 Se. Through its 6 O, Zn shares corners with 6 Cu and 6 Se. Through its 3 O, Se shares corners with 3 Cu and 3 Zn.", "The formation energy is relative to Cu's fitted energy, hcp Zn, trigonal Se and O₂'s fitted energy.", "The magnetic order is undecided, since the lowest states are too close to rank with confidence.", "The gap depends on the order: in r²SCAN+U and on the same k-points, another state, with opposed spins and no net moment, has a gap that is 0.07 eV wider.", "Occupations of the d shells' natural orbitals, out of 1 for each spin, with U = 3 eV on Cu: Cu, majority 1.00 × 3, 0.99 × 2 and minority 1.00 × 3, 0.99, 0.31.", "The electrons with a U may settle in several states, and this is the lowest that a search found in this cell.", "The band gap is indirect, from a point near k = (0.18, 0.23, 0.13) to Γ. Both edges of the gap belong to the minority spin. The least direct gap within one spin lies at a point near k = (0.22, 0.2, 0.05). Here k is in the reciprocal axes of the conventional cell."]}, "run_times": {"relaxation_and_ground_state": ["The learned potential PET-MAD, first guess at the structure, which DFT may not use (20 atoms): 13 s on 4 vCPUs (AMD EPYC).", "r²SCAN+U single point, 9 runs (20 atoms): from 10 s (40 k-points, light settings) to 19 s (48 k-points, spin-polarised, light settings) on 4 vCPUs (AMD EPYC), summing to 2.3 min.", "r²SCAN+U single point, 10 runs (spin-polarised): from 11 s (20 atoms, 40 k-points, light settings) to 32 s (40 atoms, 80 k-points) on 16 vCPUs (AMD EPYC), summing to 3.0 min.", "r²SCAN+U search for the lowest filling of the orbitals, 2 runs (20 atoms, 12 k-points, spin-polarised, light settings): 11 to 76 s each on 4 vCPUs (AMD EPYC).", "r²SCAN+U relaxation (20 atoms, 36 k-points, spin-polarised, 7 steps): 16 s on 16 vCPUs (AMD EPYC).", "r²SCAN+U single point with band energies, 3 runs (20 atoms, 160 k-points, spin-polarised): from 22 s (bands at 55 k-points) to 29 s (bands at 100 k-points) on 16 vCPUs (AMD EPYC), summing to 76 s.", "Together these used 88 vCPU-minutes."]}}